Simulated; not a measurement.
{"formula": "Ni2ZnGe", "space_group": "P4/mmm", "property": "orbital make-up of the electronic states", "method": {"name": "r²SCAN, with Löwdin's projections of the states", "program": "our DFT code", "known_error": "In our tests on 61 crystals, our DFT code and VASP agreed within 0.05 eV on a centre and 1 point on a share nine times in ten, but another choice of orbitals often changes a share by 10 to 60% of itself, and typically moves a centre by 0.1 eV, or by 0.3 for an early metal's d and 0.7 for a metal's p."}, "notes": ["Our DFT code projects the states on free atoms' orbitals, made orthogonal by Löwdin's method, and our own script averages over energy, so counts and shares are approximate.", "A shell's centre is the mean energy of the middle 80% of its filled states, over all its element's atoms, and its marks are the means around their 10% and 90% points. Its count includes its share of the bonds, so a formally empty shell has one too.", "In our tests against measurement (in arXiv:1505.05245 and arXiv:2007.11150), r²SCAN put the d states of Zn and Cd 1.6 to 3.2 eV too high.", "Energies are from the Fermi level, and states are counted down to −12 eV, or −17 for Zn 3d, Ge 4s and Ge 4p. A shell may have gaps between its marks, so its centre is a mean and needn't be a level. Weight in a distant band can pull a mark far out, and the centre too.", "Densities of states are of both spins, and are converged to about 5%, except beside narrow peaks and in dips. Those at the Fermi level are averaged over about 0.1 eV, so beside a steep edge they take in its tail.", "The rest of the states lies in shells that aren't named, such as most elements' outer s, or in no orbital, as between the atoms. Most metals' empty p shells aren't projected on, so their neighbours' counts and shares take in part of that weight."], "caution": "The crystal's structure or ground state is in some doubt; see the notes after the results.", "structure": {"cell": {"a": 3.99, "c": 2.977}, "sites": [["Ni", "2e", 0, 0.5, 0.5], ["Zn", "1a", 0, 0, 0], ["Ge", "1c", 0.5, 0.5, 0]], "relaxed_in": "r²SCAN", "starting_structure": "a calculated one from the Alexandria database"}, "values": {"filled_shells": {"Ni 3d": {"electrons_per_atom": 9.0, "centre_eV": -2.1, "lower_mark_eV": -4.0, "upper_mark_eV": -0.9}, "Zn 3d": {"electrons_per_atom": 10.0, "centre_eV": -7.78, "lower_mark_eV": -8.1, "upper_mark_eV": -7.0}, "Ge 4s": {"electrons_per_atom": 1.5, "centre_eV": -9.93, "lower_mark_eV": -12.2, "upper_mark_eV": -4.6}, "Ge 4p": {"electrons_per_atom": 3.3, "centre_eV": -4.9, "lower_mark_eV": -8.5, "upper_mark_eV": -1.4}}, "states_at_the_fermi_level_per_eV_per_atom": 0.43, "mean_states_per_eV_per_atom_in_ranges_from_the_fermi_level": {"−1.5 to 0 eV": 0.88, "−0.3 to 0 eV": 0.54, "0 to 0.3 eV": 0.38, "0 to 1.5 eV": 0.3}, "shares_at_the_fermi_level_percent": {"Ni 3d": 60, "Ge 4p": 20, "Ge 4s": 4, "Zn 3d": 1, "the rest": 16}, "states_at_the_fermi_level_per_eV_per_atom_of_its_element": {"Ni 3d": 0.51, "Zn 3d": 0.01, "Ge 4s": 0.06, "Ge 4p": 0.35}}, "ground_state": {"method": "r²SCAN", "program": "our DFT code", "energy_above_hull_meV_per_atom": 64, "magnetic_order": "none"}, "notes_on_the_results": {"notes": ["Within 1.5 eV of the Fermi level the density of states, per eV and atom and averaged over about 0.1 eV, is highest (2.48) at −1.45 eV. It stays above half of that from −2.43 to −1.27 eV, which reaches beyond those 1.5 eV. Within 1.5 eV of the Fermi level it is lowest (0.25) at +1.45 eV.", "The remaining notes are on the crystal's structure and ground state.", "Another structure of this formula, one from the Materials Project in space group Fm-3m, lies 15 meV per atom below the crystal."]}, "run_times": {"this_property": ["Our DFT code, r²SCAN single point with density of states (4 atoms, 972 k-points, 6,358-point k-mesh for the density of states): 46 s on 4 vCPUs (Intel Xeon)."]}}